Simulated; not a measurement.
{"formula": "K2InPuBr6", "space_group": "P2_1/c", "property": "magnetic ordering temperature, exchange couplings and magnons", "method": {"name": "r²SCAN+U (U = 1 eV on Pu) fit to collinear orders' energies, with a classical Monte Carlo", "program": "The DFT code and UppASD 6.0.2", "known_error": "Our tests had too few crystals with such spins to give its error."}, "notes": ["These values belong to the calculated collinear order, which may well not be the real one, and another order would have others.", "The couplings are from the energies of collinear orders, with the relaxed crystal held. 13 runs were made, in cells of up to 40 atoms. The k-meshes have 8 to 12 points.", "The Curie–Weiss temperature is much rougher than an ordering temperature, and can have the wrong sign where couplings compete.", "With the same couplings, quantum spins S would have mean-field and Curie–Weiss temperatures (S + 1)/S times as large as these classical ones.", "With a U the couplings and magnons may still be too strong. Classical spins order too low, which can hide that in the temperature.", "The remaining notes are on the crystal's structure and ground state.", "r²SCAN+U can choose the wrong magnetic order, or give one to a crystal that really has none."], "caution": "Some of these results are doubtful; see the notes after them.", "values": {"curie_temperature_K": null}, "structure": {"cell": {"a": 7.76, "b": 8.506, "c": 13.262, "beta": 122.26}, "sites": [["K", "4e", 0.2024, 0.09, 0.7408], ["In", "2a", 0, 0, 0], ["Pu", "2d", 0.5, 0, 0.5], ["Br", "4e", 0.1366, 0.1733, 0.4411], ["Br", "4e", 0.2613, 0.7143, 0.4211], ["Br", "4e", 0.4088, 0.0617, 0.263]], "relaxed_in": "r²SCAN+U (U = 1 eV on Pu)", "starting_structure": "a calculated one from the Alexandria database"}, "ground_state": {"method": "r²SCAN+U", "program": "dft", "energy_above_hull_meV_per_atom": 32, "magnetic_order": "ferromagnetic", "kind_of_order_is_decided_in_this_method": false}, "notes_on_the_results": {"notes": ["The fit is too poor for any of the figures below to be given as a value. Such a misfit comes from couplings of more than two spins, from orbitals that are filled differently in different orders, or from longer couplings than could be fitted.", "They are fitted to E = −Σ J e·e over pairs of unit vectors, so a positive J favours parallel spins. There are 4 couplings, out to 8.5 Å, which take in those of longer bonds. Of the couplings, 2 are too small to tell from none, and taken as none. The fit misses the energies by 0.02 meV per spin, where those energies span 0.15 meV per spin. The spins are Pu 5.0 μB, by the orders' net moments. Spin–orbit coupling is left out, and the functional describes the f moments of Pu badly, so what follows may be far from the truth.", "The chief couplings in meV, each with the first atom's number of such neighbours: Pu–Pu −0.04 (2 at 7.76 Å), +0.01 (4 at 7.88 Å).", "All of one atom's couplings add up to: Pu −0.03 meV.", "Cooled in UppASD, the model ends in another collinear order, 0.08 meV per spin below this order. In that state the Pu–Pu pairs at 7.76 Å that are parallel in this order have a mean cosine of −1.00.", "In a classical Monte Carlo (UppASD) the cooled state orders at 0.32 K, against 0.50 K in mean field. That state isn't the collinear order that was calculated. The Curie–Weiss temperature is −0.12 K for these classical spins.", "The remaining notes are on the crystal's structure and ground state.", "The ground state's moments on plutonium are the spins alone, without the orbital moments that spin–orbit coupling brings. The real moments on plutonium, and their order, may be quite different, or they may vanish.", "The magnetic order is undecided, since the lowest states are too close to rank with confidence. The spins lie 7.8 Å or more apart and hardly couple, so they would be paramagnetic at all but the lowest temperatures.", "The gap depends on the order: in r²SCAN+U and on the same k-points, another state, with opposed spins and no net moment, has a gap that is 0.16 eV wider."]}, "run_times": {"this_property": ["r²SCAN+U single point, 12 runs (spin-polarised): from 48 s (20 atoms, 12 k-points) to 2.5 min (40 atoms, 8 k-points) on 16 vCPUs (Intel Xeon), summing to 21 min.", "r²SCAN+U single point (20 atoms, 12 k-points, spin-polarised): 2.5 min on 4 vCPUs (Intel Xeon).", "UppASD, classical Heisenberg Monte Carlo temperature scan with the model's ground state (2 spins and 6 couplings per cell, supercells of some thousands of spins): 33 s on 16 vCPUs (AMD EPYC).", "Together these used 6.0 vCPU-hours."]}}